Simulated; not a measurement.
{"material": "ZrPt₃ on GaN(000-1)", "family": "contacts to nitride semiconductors", "design": {"semiconductor": "GaN", "face": "(000-1)", "contact": "ZrPt3"}, "name": "ZrPt₃ on GaN(000-1)", "semiconductor": "GaN", "semiconductor_face": "(000-1)", "contact": "ZrPt3", "contact_structure": "relaxed from COD 1522858", "contact_space_group": "Pm-3m", "spin": "none, so any magnetic order is left out", "terminating_element": null, "segregated_element": null, "method": "Periodic cells of alternating semiconductor and contact, each with two interfaces and its own orientation of the contact, which takes the strain. The learned potential PET-MAD chose each cell's endings and arrangement. Our DFT code then relaxed all but the semiconductor's middle in r²SCAN (PAW, 480 eV). A barrier joins r²SCAN's Fermi level to the bulk's HSE06 band edges through the electrostatic potential in that middle, with spin–orbit coupling in the valence edge. It is the named face's, and the interface energy is the mean of that face's and the opposite one's. The interface energy is against the bulk semiconductor and the strained contact, whose strain energy is the learned potential's, at the chemical potentials given, which are in the middle of any range that is left free, and against the pure element for any added atoms. That with no reservoir has each cell at the potentials that favour it least, of those that the two crystals allow. A relaxation has settled once its forces are under 0.12 eV/Å and the next step promises under 0.03 eV, or once they are under 0.35 eV/Å and two steps have gained under 0.03 eV.", "check_against_measurements": {"summary": "This method failed its comparison with measurements on such contacts. Against published electron barriers of 13 contacts on GaN and AlN, it was 1.16 eV off (root mean square), though studies of n-type and p-type layers differ by more than that among themselves. Within one study, the difference between two contacts was 1.00 eV off, which is worse than the 0.42 eV of predicting none. AlGaN₂, BN, most compounds and interface energies are unchecked. That comparison came before the search was made to favour stoichiometric faces, and a rerun of most of its cases was still worse than predicting none. The calculated gaps of GaN and AlN are 3.15 and 5.61 eV, against a measured 3.43 (Liu et al., MRS Proceedings) and 6.02 (Physical Review B 82, 075208, 2010). So these values are this method's, and aren't known to be a real contact's.", "properties": {}}, "notes": ["with one cell, the barrier is that of the arrangement found, and another search could give a different one", "on this polar face the barrier is rough, as the potential's slope in the semiconductor's middle is followed in a straight line to the face", "every interface is clean and at 0 K; the search lets the outer 3 to 4 Å of each crystal mix, which for a reactive metal can take up most or all of the contact, as that may be only 11 Å thick", "the search is short and can miss the lowest arrangement, and the barriers have no image lowering or band bending", "the k-mesh is shifted to leave out the zone's centre, so states at a band's very edge aren't sampled; a negative barrier means that the Fermi level lies in the band, and its size is rough", "VASP supplied the band edges' small steps from the k-mesh to the true extrema, and the spin–orbit shift", "in choosing the cells, any more or less N than a stoichiometric face has was priced at whichever end of the semiconductor's range of chemical potentials favours it least", "the search could add or remove outer atoms, so the element that meets the contact needn't be the one that usually ends this face"], "electron_barrier_eV": 1.49, "hole_barrier_eV": 1.66, "hse06_band_gap_eV": 3.15, "interface_energy_J_per_m2": 1.1, "interface_energy_with_no_reservoir_J_per_m2": 2.42, "values_are": "means over the cells", "cells_without_a_result": 0, "barrier_standard_error_eV": 0.27, "barrier_standard_error_is": "from the 0.27 eV by which such a contact's cells usually scatter", "chemical_potentials_against_the_elements_eV": {"Ga": -0.65, "N": -0.65, "Zr": -2.22, "Pt": -0.74}, "cells": [{"contact_face": "(111)", "contact_strains_percent": [-2.9, -2.9], "area_angstrom2": 26.4, "formula": "Ga26N27Pt19Zr8", "electron_barrier_eV": 1.49, "hole_barrier_eV": 1.66, "interface_energy_J_per_m2": 1.1, "rough_electron_barrier_at_the_opposite_face_eV": 0.28, "k_mesh": [6, 6, 1], "largest_force_eV_per_angstrom": 0.022, "relaxation_settled": true, "thickest_mixed_layer_angstrom": 0.0, "contact_atoms": 27, "contact_atoms_over_3.6_angstrom_from_the_semiconductors": 20, "structure_from_the_learned_potential": {"lattice_angstrom": [[4.783, 2.761, 0.0], [-4.783, 2.761, 0.0], [-0.018, -2.524, 40.13]], "species": ["Zr", "Pt", "Pt", "Pt", "Pt", "Pt", "Pt", "Zr", "N", "Ga", "Ga", "Zr", "N", "N", "N", "Ga", "Ga", "Ga", "N", "N", "Ga", "Ga", "Ga", "N", "N", "N", "Ga", "Ga", "Ga", "N", "N", "N", "Ga", "Ga", "Ga", "N", "N", "N", "Ga", "Ga", "Ga", "N", "N", "N", "Ga", "Ga", "Ga", "N", "N", "N", "Ga", "Ga", "Ga", "N", "N", "N", "Ga", "Ga", "Ga", "N", "N", "N", "Zr", "Pt", "Zr", "Pt", "Pt", "Pt", "Pt", "Pt", "Pt", "Zr", "Pt", "Pt", "Pt", "Zr", "Pt", "Pt", "Pt", "Zr"], "cartesian_positions_angstrom": [[-1.482, 0.833, -15.638], [0.91, 2.214, -15.84], [-1.48, 3.611, -15.802], [-3.851, 2.21, -15.812], [2.518, 2.2, -13.181], [-2.272, 2.257, -13.226], [0.179, 0.831, -13.381], [0.132, 3.565, -13.593], [0.009, 3.596, -10.178], [-1.648, 2.747, -10.835], [1.666, 2.74, -10.83], [-0.026, 0.064, -10.832], [1.647, 0.956, -9.997], [-1.661, 0.97, -9.983], [-0.0, 5.502, -7.5], [1.609, 0.925, -8.057], [-1.612, 0.927, -8.047], [0.001, 3.656, -8.125], [1.58, 2.763, -7.456], [-1.582, 2.766, -7.455], [-1.588, 2.764, -5.491], [0.0, -0.009, -5.511], [1.588, 2.762, -5.491], [-3.192, 3.677, -4.886], [3.19, 3.678, -4.887], [0.0, 3.682, -4.872], [-3.188, 3.682, -2.917], [3.188, 3.682, -2.917], [0.0, 3.682, -2.917], [-1.594, 2.761, -2.277], [0.0, 0.0, -2.277], [1.594, 2.761, -2.277], [-1.594, 2.761, -0.32], [0.0, 0.0, -0.32], [1.594, 2.761, -0.32], [-3.188, 3.682, 0.32], [3.188, 3.682, 0.32], [0.0, 3.682, 0.32], [-3.188, 3.682, 2.277], [3.188, 3.682, 2.277], [0.0, 3.682, 2.277], [-1.594, 2.761, 2.917], [0.0, 0.0, 2.917], [1.594, 2.761, 2.917], [-1.593, 2.761, 4.875], [-0.0, 0.005, 4.859], [1.596, 2.766, 4.859], [-3.194, 3.689, 5.504], [3.188, 3.674, 5.52], [0.006, 3.69, 5.505], [1.573, 0.944, 7.446], [0.023, 3.703, 7.447], [3.188, 3.651, 7.472], [-1.595, 2.769, 8.006], [-4.762, 2.764, 8.145], [1.575, 2.764, 8.147], [-1.599, 2.742, 9.889], [-4.713, 2.774, 10.127], [1.53, 2.776, 10.138], [-1.603, 0.932, 10.567], [-0.092, 3.687, 10.79], [-3.089, 3.694, 10.796], [-1.581, 3.858, 12.4], [-1.331, 1.071, 12.614], [1.773, 3.832, 14.726], [-0.584, 2.449, 14.783], [-0.583, 5.228, 14.806], [1.739, 1.073, 14.817], [-1.498, 1.078, 17.219], [0.9, 2.472, 17.216], [-3.881, 2.445, 17.222], [-1.489, 3.838, 17.089], [2.492, 2.451, 19.565], [0.09, 3.837, 19.581], [-2.29, 2.463, 19.57], [0.103, 1.076, 19.602], [-0.704, 2.464, 21.975], [1.701, 1.076, 21.962], [4.074, 2.452, 21.972], [1.691, 3.836, 21.872]]}, "structure_relaxed_in_r2scan": {"lattice_angstrom": [[4.783, 2.761, 0.0], [-4.783, 2.761, 0.0], [-0.052, -2.52, 40.055]], "species": ["Zr", "Pt", "Pt", "Pt", "Pt", "Pt", "Pt", "Zr", "N", "Ga", "Ga", "Zr", "N", "N", "N", "Ga", "Ga", "Ga", "N", "N", "Ga", "Ga", "Ga", "N", "N", "N", "Ga", "Ga", "Ga", "N", "N", "N", "Ga", "Ga", "Ga", "N", "N", "N", "Ga", "Ga", "Ga", "N", "N", "N", "Ga", "Ga", "Ga", "N", "N", "N", "Ga", "Ga", "Ga", "N", "N", "N", "Ga", "Ga", "Ga", "N", "N", "N", "Zr", "Pt", "Zr", "Pt", "Pt", "Pt", "Pt", "Pt", "Pt", "Zr", "Pt", "Pt", "Pt", "Zr", "Pt", "Pt", "Pt", "Zr"], "cartesian_positions_angstrom": [[-1.463, 0.808, -15.65], [0.936, 2.191, -15.78], [-1.471, 3.585, -15.742], [-3.832, 2.195, -15.76], [2.523, 2.175, -13.161], [-2.26, 2.224, -13.223], [0.182, 0.8, -13.36], [0.139, 3.537, -13.556], [0.011, 3.614, -10.172], [-1.658, 2.768, -10.862], [1.675, 2.748, -10.854], [-0.026, 0.09, -10.843], [1.646, 0.969, -9.991], [-1.659, 0.988, -9.982], [-0.002, 5.507, -7.488], [1.609, 0.93, -8.068], [-1.613, 0.935, -8.059], [0.004, 3.66, -8.148], [1.58, 2.769, -7.452], [-1.579, 2.774, -7.452], [-1.588, 2.767, -5.498], [-0.001, -0.008, -5.516], [1.587, 2.766, -5.498], [-3.192, 3.681, -4.881], [3.19, 3.682, -4.881], [-0.0, 3.685, -4.868], [-3.188, 3.682, -2.917], [3.188, 3.682, -2.917], [0.0, 3.682, -2.917], [-1.594, 2.761, -2.277], [0.0, 0.0, -2.277], [1.594, 2.761, -2.277], [-1.594, 2.761, -0.32], [0.0, 0.0, -0.32], [1.594, 2.761, -0.32], [-3.188, 3.682, 0.32], [3.188, 3.682, 0.32], [0.0, 3.682, 0.32], [-3.188, 3.682, 2.277], [3.188, 3.682, 2.277], [0.0, 3.682, 2.277], [-1.594, 2.761, 2.917], [0.0, 0.0, 2.917], [1.594, 2.761, 2.917], [-1.593, 2.76, 4.886], [-0.001, 0.004, 4.87], [1.597, 2.766, 4.87], [-3.193, 3.689, 5.497], [3.19, 3.675, 5.517], [0.007, 3.689, 5.497], [1.575, 0.943, 7.453], [0.025, 3.701, 7.453], [3.189, 3.654, 7.487], [-1.592, 2.774, 8.0], [-4.76, 2.762, 8.134], [1.576, 2.763, 8.134], [-1.599, 2.747, 9.896], [-4.712, 2.761, 10.138], [1.533, 2.765, 10.149], [-1.601, 0.933, 10.542], [-0.091, 3.677, 10.78], [-3.086, 3.684, 10.782], [-1.577, 3.819, 12.461], [-1.333, 1.046, 12.586], [1.739, 3.816, 14.655], [-0.605, 2.436, 14.768], [-0.6, 5.204, 14.79], [1.718, 1.056, 14.784], [-1.494, 1.061, 17.188], [0.907, 2.452, 17.208], [-3.875, 2.428, 17.213], [-1.488, 3.82, 17.06], [2.491, 2.436, 19.563], [0.088, 3.82, 19.572], [-2.291, 2.442, 19.567], [0.1, 1.059, 19.526], [-0.708, 2.445, 21.959], [1.69, 1.058, 21.944], [4.068, 2.436, 21.954], [1.686, 3.819, 21.846]]}}], "notes_on_the_results": {"notes": ["the search could add or remove atoms at the chemical potentials given, as if from a reservoir, and the interface energy includes what that gained; had the two crystals been their only source, with pure elements left over, the same cells would give 2.42 J/m², or less if those elements reacted in turn"]}, "run_times": ["structure search with the learned potential PET-MAD, 2 runs (80 to 137 atoms): 389 to 610 s each on 16 vCPUs (AMD EPYC).", "r²SCAN relaxation in our DFT code (80 atoms): 177 s on 16 vCPUs (AMD EPYC).", "r²SCAN single point in our DFT code (80 atoms): 239 s on 16 vCPUs (AMD EPYC)."]}